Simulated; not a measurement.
{"formula": "Pd2TiIn", "space_group": "P6_3/mmc", "property": "plasma frequency and Fermi velocity", "method": {"name": "r²SCAN", "program": "The DFT code and BoltzTraP2 26.3.1", "known_error": "In our tests on 28 metals, its plasma frequencies missed the measured ones by 13% in the median and were mostly too high, most of all in the magnets Fe and FeSn, at 1.7 and 2.6 times the measured."}, "notes": ["BoltzTraP2 interpolated the bands from 1932 irreducible k-points. The sums over the Fermi surface are at 300 K, without spin–orbit coupling. The plasma frequency is Drude's, unscreened. All electrons are taken to have one mean free path λ, which isn't calculated. Correlations that make electrons heavier are left out."], "values": {"plasma_frequency_eV": 3.41, "rms_fermi_velocity_1e5_m_per_s": 5.09, "resistivity_times_mean_free_path_1e-16_ohm_m2": 22.7, "lowest_plasma_frequency_eV": 2.48, "highest_plasma_frequency_eV": 4.76, "resistivity_times_mean_free_path_along_best_axis_1e-16_ohm_m2": 11.8, "resistivity_times_mean_free_path_along_worst_axis_1e-16_ohm_m2": 42.2}, "structure": {"cell": {"a": 4.395, "c": 8.264}, "sites": [["Pd", "4f", "1/3", "2/3", 0.585], ["Ti", "2a", 0, 0, 0], ["In", "2c", "1/3", "2/3", 0.25]], "relaxed_in": "r²SCAN", "starting_structure": "a calculated one from the Open Quantum Materials Database"}, "ground_state": {"method": "r²SCAN", "program": "dft", "energy_above_hull_meV_per_atom": 62, "magnetic_order": "none"}, "notes_on_the_results": {"notes": ["The plasma frequency is 2.48 eV in the ab plane and 4.76 along c, with a root mean square of 3.41. On their own k-mesh, these sums have 0.30 states per eV and atom at the Fermi level.", "The resistivity times λ is 42.2 × 10⁻¹⁶ Ω m² in the ab plane and 11.8 along c, with a harmonic mean of 22.7.", "The remaining notes are on the crystal's structure and ground state.", "The crystal lies 62 meV per atom above another structure of this formula, one from the Materials Project in space group Fm-3m."]}, "run_times": {"this_property": ["r²SCAN single point with band energies, 2 runs (8 atoms, 405 k-points): 15 s (bands at 64 k-points) and 21 s (bands at 135 k-points) on 4 vCPUs (Intel Xeon).", "r²SCAN single point with band energies, 8 runs (8 atoms, 405 k-points): from 9 s (bands at 320 k-points) to 37 s (bands at 966 k-points) on 16 vCPUs (Intel Xeon), summing to 2.0 min.", "BoltzTraP2, band interpolation and Boltzmann transport, 5 runs (8 atoms, 5 bands): from 6 s (64 irreducible k-points) to 35 s (1,932 irreducible k-points) on 4 vCPUs (AMD EPYC), summing to 65 s.", "Together these used 39 vCPU-minutes."]}}